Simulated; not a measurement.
{"formula": "Ca2MnPd3Ge4", "space_group": "P-4m2", "property": "electric field gradients and quadrupole couplings", "method": {"name": "r²SCAN", "program": "our DFT code", "known_error": "In our tests on 74 crystals, none a known magnet or with a U, 83 quadrupole couplings lay typically 10% from the measured ones, but small ones can be far off, and in four salts with nearly degenerate d orbitals Fe's Mössbauer splittings were mostly 1.6 to 3 times too large."}, "notes": ["The gradients are for atoms at rest. Vzz is the tensor's principal value of largest size. A coupling is the size of eQVzz/h, for the isotope's tabulated quadrupole moment Q (Stone, IAEA, INDC(NDS)-0833, 2021). A site's number counts its element's sites in the structure's order.", "The gradients are those of the magnetic state, whose order, uneven filling of the orbitals or slight distortion can give a site a gradient or an asymmetry that the structure's symmetry forbids. Where it makes a site's atoms differ, the largest is given. An NQR line leaves out the hyperfine field of that order, which would split it.", "The remaining notes are on the crystal's structure and ground state.", "r²SCAN can give a metal moments that are too large, or that the real one lacks, and can choose the wrong order."], "caution": "Some of these results are doubtful; see the notes after them.", "values": {"sites": {"Ca": {"Vzz_1e21_V_per_m2": 0.95, "asymmetry": 0.2, "isotope": "43Ca", "quadrupole_coupling_size_MHz": 0.939, "highest_NQR_line_MHz": 0.2}, "Mn": {"Vzz_1e21_V_per_m2": 1.34, "asymmetry": 0.0, "Vzz_axis": "along c", "isotope": "55Mn", "quadrupole_coupling_size_MHz": 10.7, "highest_NQR_line_MHz": 3.2}, "Pd1": {"Vzz_1e21_V_per_m2": 1.97, "asymmetry": 0.0, "isotope": "105Pd", "quadrupole_coupling_size_MHz": 31.4, "highest_NQR_line_MHz": 9.43}, "Pd2": {"Vzz_1e21_V_per_m2": -2.93, "asymmetry": 0.1, "isotope": "105Pd", "quadrupole_coupling_size_MHz": 46.8, "highest_NQR_line_MHz": 14.0}, "Ge1": {"Vzz_1e21_V_per_m2": -8.07, "asymmetry": 0.0, "isotope": "73Ge", "quadrupole_coupling_size_MHz": 38.3, "highest_NQR_line_MHz": 6.38}, "Ge2": {"Vzz_1e21_V_per_m2": -9.55, "asymmetry": 0.0, "isotope": "73Ge", "quadrupole_coupling_size_MHz": 45.2, "highest_NQR_line_MHz": 7.54}, "Ge3": {"Vzz_1e21_V_per_m2": -4.86, "asymmetry": 0.52, "isotope": "73Ge", "quadrupole_coupling_size_MHz": 23.0, "highest_NQR_line_MHz": 3.75}}}, "structure": {"cell": {"a": 4.214, "c": 10.614}, "sites": [["Ca", "2g", 0, 0.5, 0.2509], ["Mn", "1a", 0, 0, 0], ["Pd", "1b", 0.5, 0.5, 0], ["Pd", "2g", 0, 0.5, 0.6309], ["Ge", "1c", 0.5, 0.5, 0.5], ["Ge", "1d", 0, 0, 0.5], ["Ge", "2g", 0, 0.5, 0.8661]], "relaxed_in": "r²SCAN", "starting_structure": "a calculated one from the Alexandria database"}, "ground_state": {"method": "r²SCAN", "program": "our DFT code", "energy_above_hull_meV_per_atom": 53, "magnetic_order": "ferromagnetic", "kind_of_order_is_decided_in_this_method": false}, "notes_on_the_results": {"notes": ["By Löwdin's projections, Mn's d orbitals hold 5.54 electrons, and dxy + dx²−y² − (dxz + dyz)/2 − dz² is +0.03, with z along the axis of Vzz. These counts move charge from anions to cations, so they compare only between sites with like neighbours, and to about 0.03 electron. A positive imbalance makes Vzz more positive, but uneven p orbitals, which aren't counted, often outweigh it.", "The gradient at Pd1 and Pd2 is what is left of large parts that cancel. In our repeats of gradients over 0.3 × 10²¹ V/m² that passed our other checks, our DFT code's and VASP's sizes differed by over a quarter at 3 of 36 sites of Pd and 12 of 55 of Pt.", "At Ca, Pd1, Pd2, Ge1, Ge2 and Ge3, a coarser mesh of k-points may change the gradient by up to a quarter, or by 0.04 × 10²¹ V/m² where it is small.", "The remaining notes are on the crystal's structure and ground state.", "The magnetic order is undecided, since the lowest states are too close to rank with confidence."]}, "run_times": {"this_property": ["Our DFT code, r²SCAN single point with electric field gradients, 2 runs (10 atoms, spin-polarised): 41 s (968 k-points) and 2.2 min (2,250 k-points) on 16 vCPUs (AMD EPYC).", "Our DFT code, r²SCAN single point (10 atoms, 576 k-points, spin-polarised): 42 s on 16 vCPUs (AMD EPYC).", "Together these used 57 vCPU-minutes."]}}